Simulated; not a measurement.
{"formula": "Cu2Mg(PO4)2", "space_group": "C2", "property": "Bader charges", "method": {"name": "r²SCAN+U (U = 3 eV on Cu), with Bader's analysis of the density", "program": "our DFT code", "known_error": "In our tests on over 100 crystals, our DFT code's and VASP's mean charges of an element differed by 0.01 e in the median, and by about 0.3 e at most, in perchlorates, where our DFT code's match a calculation with all the electrons."}, "notes": ["Sites are numbered by element in the order of the structure's list, and are given only where an element's atoms differ by 0.05 e or more.", "A Bader charge is not an oxidation state: in a salt it's usually smaller, and in an alloy it also counts how the atoms share the space.", "Our own script averages the atoms' charges, and gives any maximum of the density on a bond between two like atoms of a non-metal or metalloid to those atoms.", "The remaining notes are on the crystal's structure and ground state.", "In our tests on ten oxides and oxychlorides of divalent Cu, the gap in r²SCAN with a U missed measured ones by 0.4 eV on average, and was from 1.0 too narrow to 0.4 too wide.", "r²SCAN+U can choose the wrong magnetic order, or give one to a crystal that really has none."], "values": {"mean_charges_e": {"Cu": 1.32, "Mg": 1.78, "P": 3.87, "O": -1.52}, "charges_of_unlike_sites_e": {"Cu1": 1.29, "Cu2": 1.35, "O1": -1.49, "O2": -1.52, "O3": -1.52, "O4": -1.55}, "mean_basin_volumes_Å3": {"Cu": 10.3, "Mg": 5.1, "P": 2.7, "O": 13.9}}, "structure": {"cell": {"a": 5.518, "b": 9.483, "c": 6.061, "beta": 116.25}, "sites": [["Cu", "2a", 0, 0, 0], ["Cu", "2b", 0, 0.2313, 0.5], ["Mg", "2a", 0, 0.3482, 0], ["P", "2a", 0, 0.6399, 0], ["P", "2b", 0, 0.895, 0.5], ["O", "4c", 0.0433, 0.9947, 0.3233], ["O", "4c", 0.1029, 0.5377, 0.8621], ["O", "4c", 0.2337, 0.7415, 0.1571], ["O", "4c", 0.2491, 0.8002, 0.6459]], "relaxed_in": "r²SCAN+U (U = 3 eV on Cu)", "starting_structure": "a calculated one from the Materials Project"}, "ground_state": {"method": "r²SCAN+U", "program": "our DFT code", "energy_above_hull_meV_per_atom": 71, "magnetic_order": "antiferromagnetic"}, "notes_on_the_results": {"notes": ["The remaining notes are on the crystal's structure and ground state.", "Another structure of this formula, one from the Materials Project in space group P1, lies 71 meV per atom below the crystal."]}, "run_times": {"this_property": ["Our DFT code, r²SCAN+U single point with Bader charges (26 atoms, 147 k-points, spin-polarised): 3.4 min on 16 vCPUs (Intel Xeon)."]}}